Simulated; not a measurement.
{"material": "amorphous SiO₂/largely crystalline HfO₂ with an oxide layer of 50% Ga and 50% Sc, at 3.6×10¹⁴ cations/cm²", "family": "thinner and thicker dipole layers between amorphous silica and largely crystalline hafnia", "design": {"dopant": "Sc", "codopant": "Ga", "share": 50, "cations": 4}, "added_cations_1e14_per_cm2": {"Ga": 1.81, "Sc": 1.81}, "method": "Learned potentials made this structure. NEP89 quenched the two films, and PET-MAD relaxed them, and then, with every mass set to 25 u, melted the middle of the stack at 5000 K, held it at 3200 K for 4.5 ps, cooled it to 1400 K in 9 ps and then to 100 K, and relaxed it. r²SCAN at 500 eV (PAW, Γ point, dipole correction) then relaxed it for up to 12 steps, towards 0.12 eV/Å. Atoms tagged 0 stayed where the potentials put them, and those tagged 2 moved as one body. The undoped stacks' and crystalline oxides' values were calculated beforehand in the DFT code, with the same PAW files. A threshold shift is the vacuum step of a blank, which is the same stack with a layer of HfO₂, less this stack's. The blank's layer has as many cations as this one. What HSE06 adds to the blank is taken from a blank with eight. No cell was tested for whether bonds still join the silica to the hafnia.", "check_against_measurements": "At this dose the method failed its check. With La, Al and Y, mean shifts from the blank were 0.165 V off, where predicting no shift gives 0.166, though the three came out in the measured order. From the stack with no layer, which wasn't the check's zero, they were 0.05 V off. The measured values were interpolated or scaled from other doses, and the other elements and quantities are unchecked at this one. No measured shift was compared for Ga. Measured with Sc alone, in other stacks: −0.05 V for a whole film of its oxide, with fixed charge taken out (Adachi et al., ECS Transactions 11(4), 157, 2007).", "limits": "There is no silicon channel, gate metal or fixed charge, and the layer was put at the interface by hand. The potentials have no explicit long-range electrostatics. PET-MAD's energies favour large dipoles more than r²SCAN's do, so it probably exaggerates differences between layers. The slab's free faces can set its gap. The melt's height is fixed by an assumed volume for each oxide, which the added thickness mostly repeats.", "note": "This is one small glass. Its step scatters from glass to glass by 0.6 to 1.2 V, depending on the layer, so only the mean of many is a prediction. A state's shares are as the DFT code divides it among the atoms, and another division would give other shares.", "zero_of_the_shifts": "The blank only adds HfO₂ to HfO₂, which should shift nothing, yet its vacuum step lies 0.21 ± 0.05 V from that of the stack with no layer, for an unknown cause. So the zero of these shifts is unsure by about that much, and those from the blank were mostly more negative than the measured ones. This layer's mean shift is negative from the blank and positive from the stack with no layer, so the calculation doesn't show which way it moves a threshold.", "threshold_shift_of_all_cells_V": {"mean": -0.055, "standard_error": 0.077, "cells": 127, "mean_from_the_stack_with_no_layer": 0.153}, "r2SCAN": {"vacuum_step_hafnia_less_silica_eV": -1.176, "slab_gap_eV": 3.875, "highest_filled_state_shares": {"Si": 0.0, "O": 0.94, "Hf": 0.05, "Ga": 0.0, "Sc": 0.0}, "lowest_empty_state_shares": {"Si": 0.01, "O": 0.22, "Hf": 0.07, "Ga": 0.0, "Sc": 0.69}, "threshold_shift_V": -0.687, "largest_force_left_eV_per_angstrom": 0.467, "dopants": {"Ga": {"effective_coordination_number": 3.61, "oxygen_bond_angstrom": 1.855, "share_of_its_oxygens_on_Si": 0.33, "share_of_its_oxygens_on_Hf": 0.83}, "Sc": {"effective_coordination_number": 4.07, "oxygen_bond_angstrom": 2.063, "share_of_its_oxygens_on_Si": 0.12, "share_of_its_oxygens_on_Hf": 0.88}}, "Si_O_Si_bridges": 43, "oxygens_on_one_Si": 10, "O_O_bonds": 0}, "structure_from_the_learned_potentials": {"cell_angstrom": [10.5, 10.5, 28.0], "elements": "Si O Si O O O O O O Si O O O O Si Si O Si O Si O O O O Si O Si Si O O Si O O Si Si Si O O O Si O Si O O O Si Si Si Si O O O O O O O O O O O Si Si O O Si O O Si O O O O Hf O O O O O O O O O O O Hf Hf Hf O Hf O O O O O Hf Hf O O Hf O Hf O O O Hf O O O O Hf Hf O O Hf O O O O Hf Hf O O Hf Hf O O Hf O O Hf O O O Hf Hf O O O Hf O Hf O Hf O Ga O O Ga O O Sc Sc O O", "tags": "1110101011001010111000011000011000001001101011011110011011100010000111001111212221121112122211122121222212112221222121112112111221111221122122221111111111", "positions_angstrom": [[5.402, 1.029, 12.59], [10.366, 1.006, 10.499], [2.375, 8.785, 11.744], [9.895, 1.526, 6.382], [6.296, 2.484, 12.66], [2.95, 8.216, 5.66], [3.333, 8.545, 12.983], [3.954, 6.67, 9.085], [8.771, 3.145, 12.987], [0.131, 0.316, 11.96], [7.539, 0.433, 5.613], [5.524, 9.154, 5.585], [1.182, 7.557, 11.973], [8.316, 4.594, 8.025], [6.721, 9.114, 11.092], [4.426, 3.384, 8.908], [0.218, 1.283, 13.233], [7.228, 4.517, 9.222], [1.971, 2.453, 10.625], [0.412, 2.685, 6.925], [1.203, 8.597, 7.571], [1.874, 0.763, 8.549], [1.94, 2.366, 6.508], [7.285, 5.992, 9.912], [7.908, 6.311, 11.375], [10.326, 4.081, 6.36], [7.068, 9.426, 6.055], [8.041, 10.284, 8.655], [0.317, 2.795, 8.554], [5.541, 8.535, 10.168], [2.602, 1.229, 18.354], [9.375, 7.399, 7.605], [2.1, 6.208, 7.154], [9.219, 7.242, 5.988], [4.06, 9.236, 6.314], [2.875, 1.327, 7.359], [2.498, 0.21, 16.988], [3.12, 4.274, 8.579], [8.546, 5.795, 5.663], [7.501, 3.523, 12.103], [6.201, 10.203, 12.156], [1.636, 7.568, 6.381], [7.437, 7.817, 11.771], [5.764, 4.244, 8.554], [7.567, 3.461, 10.456], [3.291, 2.662, 11.53], [8.265, 1.59, 6.49], [4.217, 8.24, 9.328], [0.406, 6.811, 10.699], [4.421, 3.308, 10.524], [7.703, 10.009, 10.174], [0.289, 7.352, 5.455], [3.415, 0.221, 6.316], [9.56, 6.101, 11.277], [2.971, 8.705, 10.254], [9.588, 9.929, 8.319], [7.259, 5.169, 12.384], [4.039, 1.216, 11.766], [9.572, 9.651, 12.328], [7.849, 1.303, 8.069], [10.303, 8.498, 8.369], [2.657, 5.803, 8.629], [1.445, 5.976, 9.774], [7.112, 9.356, 7.687], [8.732, 4.411, 6.482], [4.313, 8.902, 7.866], [8.168, 8.371, 5.454], [0.997, 1.726, 9.572], [1.608, 10.171, 11.822], [10.409, 8.106, 9.897], [4.19, 2.051, 8.005], [7.878, 3.098, 5.989], [5.913, 2.22, 15.245], [9.159, 7.107, 13.919], [2.881, 5.385, 16.704], [0.83, 6.149, 18.881], [0.803, 4.198, 22.545], [4.199, 5.572, 18.927], [4.304, 4.198, 22.546], [0.804, 9.447, 22.546], [9.556, 1.789, 20.536], [4.721, 8.052, 15.448], [5.035, 0.877, 14.131], [7.804, 9.446, 22.545], [9.753, 5.566, 14.952], [7.749, 4.591, 17.292], [6.193, 7.484, 18.503], [4.305, 9.447, 22.546], [2.614, 6.776, 18.21], [6.055, 9.764, 20.726], [6.052, 1.791, 20.536], [9.555, 9.764, 20.725], [7.931, 8.302, 18.62], [3.03, 2.724, 17.901], [9.659, 2.174, 14.586], [2.553, 8.296, 22.116], [4.301, 7.007, 22.483], [3.88, 5.947, 14.099], [9.555, 3.047, 22.118], [4.181, 8.127, 18.444], [4.305, 5.632, 21.016], [7.806, 4.197, 22.546], [7.807, 7.005, 22.486], [4.306, 1.757, 22.493], [9.605, 7.303, 18.419], [2.554, 4.516, 20.727], [5.1, 1.002, 16.575], [7.813, 1.894, 15.365], [9.555, 4.511, 20.723], [6.055, 3.046, 22.119], [9.555, 8.296, 22.117], [9.157, 3.235, 17.684], [0.804, 7.005, 22.49], [4.306, 0.385, 21.02], [2.548, 7.042, 20.532], [7.671, 4.89, 15.273], [0.805, 1.756, 22.492], [1.031, 0.966, 18.853], [2.784, 7.568, 14.648], [4.221, 9.422, 16.852], [2.556, 1.794, 20.538], [4.056, 0.545, 18.913], [9.658, 1.455, 18.157], [2.554, 3.048, 22.12], [10.258, 0.856, 16.293], [5.961, 5.967, 17.015], [4.291, 4.185, 17.473], [6.056, 4.514, 20.728], [6.055, 7.04, 20.534], [6.029, 1.03, 18.338], [7.75, 5.775, 18.904], [4.778, 3.944, 15.439], [0.267, 3.763, 14.971], [7.806, 0.382, 21.018], [0.804, 5.634, 21.016], [7.934, 0.686, 18.81], [0.051, 8.84, 17.713], [7.804, 1.755, 22.488], [0.806, 0.384, 21.019], [1.263, 6.131, 14.541], [7.807, 5.631, 21.016], [9.558, 7.039, 20.534], [6.054, 8.297, 22.116], [2.556, 9.768, 20.729], [10.244, 8.428, 13.458], [2.436, 8.143, 16.632], [1.004, 8.976, 14.674], [0.899, 9.765, 16.394], [6.204, 3.111, 17.616], [6.018, 9.541, 17.751], [2.54, 4.498, 14.519], [5.655, 5.971, 15.03], [9.392, 6.041, 16.824], [2.948, 3.464, 12.874]]}, "structure_after_r2SCAN": {"cell_angstrom": [10.5, 10.5, 28.0], "elements": "Si O Si O O O O O O Si O O O O Si Si O Si O Si O O O O Si O Si Si O O Si O O Si Si Si O O O Si O Si O O O Si Si Si Si O O O O O O O O O O O Si Si O O Si O O Si O O O O Hf O O O O O O O O O O O Hf Hf Hf O Hf O O O O O Hf Hf O O Hf O Hf O O O Hf O O O O Hf Hf O O Hf O O O O Hf Hf O O Hf Hf O O Hf O O Hf O O O Hf Hf O O O Hf O Hf O Hf O Ga O O Ga O O Sc Sc O O", "tags": "1110101011001010111000011000011000001001101011011110011011100010000111001111212221121112122211122121222212112221222121112112111221111221122122221111111111", "positions_angstrom": [[5.482, 0.921, 12.54], [10.441, 0.98, 10.54], [2.483, 8.757, 11.689], [9.895, 1.526, 6.382], [6.472, 2.335, 12.629], [2.95, 8.216, 5.66], [3.566, 8.452, 12.808], [3.954, 6.67, 9.085], [8.985, 2.956, 12.757], [0.268, 0.302, 11.999], [7.539, 0.433, 5.613], [5.524, 9.154, 5.585], [1.281, 7.546, 11.937], [8.316, 4.594, 8.025], [6.782, 9.023, 11.095], [4.426, 3.384, 8.908], [0.445, 1.293, 13.235], [7.23, 4.492, 9.214], [2.051, 2.427, 10.616], [0.412, 2.685, 6.925], [1.203, 8.597, 7.571], [1.874, 0.763, 8.549], [1.94, 2.366, 6.508], [7.309, 5.931, 9.966], [7.989, 6.228, 11.403], [10.326, 4.081, 6.36], [7.068, 9.426, 6.055], [8.041, 10.284, 8.655], [0.317, 2.795, 8.554], [5.591, 8.47, 10.166], [3.267, 1.057, 18.2], [9.375, 7.399, 7.605], [2.1, 6.208, 7.154], [9.219, 7.242, 5.988], [4.06, 9.236, 6.314], [2.875, 1.327, 7.359], [3.111, 0.051, 16.832], [3.12, 4.274, 8.579], [8.546, 5.795, 5.663], [7.644, 3.403, 12.043], [6.285, 10.066, 12.21], [1.636, 7.568, 6.381], [7.511, 7.733, 11.789], [5.764, 4.244, 8.554], [7.589, 3.408, 10.406], [3.407, 2.548, 11.488], [8.265, 1.59, 6.49], [4.263, 8.226, 9.314], [0.451, 6.807, 10.696], [4.488, 3.291, 10.511], [7.731, 9.955, 10.173], [0.289, 7.352, 5.455], [3.415, 0.221, 6.316], [9.632, 6.05, 11.276], [3.0, 8.738, 10.174], [9.588, 9.929, 8.319], [7.39, 5.059, 12.446], [4.193, 1.1, 11.602], [9.735, 9.626, 12.426], [7.849, 1.303, 8.069], [10.303, 8.498, 8.369], [2.657, 5.803, 8.629], [1.459, 5.952, 9.768], [7.112, 9.356, 7.687], [8.732, 4.411, 6.482], [4.313, 8.902, 7.866], [8.168, 8.371, 5.454], [1.021, 1.731, 9.582], [1.741, 10.145, 11.843], [10.42, 8.088, 9.896], [4.19, 2.051, 8.005], [7.878, 3.098, 5.989], [6.348, 2.015, 15.061], [9.496, 7.008, 13.962], [3.5, 5.195, 16.573], [1.487, 6.029, 18.719], [1.483, 3.994, 22.402], [4.924, 5.396, 18.756], [4.984, 3.994, 22.403], [1.484, 9.243, 22.403], [10.236, 1.585, 20.393], [5.246, 7.887, 15.218], [5.061, 0.865, 14.072], [8.484, 9.242, 22.402], [10.339, 5.515, 14.923], [8.372, 4.378, 17.187], [6.859, 7.266, 18.338], [4.985, 9.242, 22.403], [3.285, 6.597, 18.069], [6.735, 9.56, 20.583], [6.733, 1.587, 20.394], [10.235, 9.559, 20.582], [8.558, 8.124, 18.603], [3.697, 2.553, 17.751], [9.908, 2.295, 14.525], [3.234, 8.092, 21.974], [4.981, 6.802, 22.34], [4.261, 5.83, 13.953], [10.235, 2.843, 21.976], [4.853, 7.936, 18.282], [4.985, 5.427, 20.873], [8.486, 3.993, 22.404], [8.487, 6.801, 22.343], [4.986, 1.553, 22.35], [10.259, 7.218, 18.318], [3.234, 4.312, 20.584], [5.684, 0.775, 16.439], [8.196, 1.512, 15.149], [10.235, 4.307, 20.58], [6.735, 2.842, 21.976], [10.235, 8.092, 21.974], [9.774, 3.072, 17.649], [1.484, 6.801, 22.347], [4.986, 0.18, 20.877], [3.229, 6.838, 20.389], [8.737, 4.214, 15.186], [1.485, 1.552, 22.349], [1.708, 0.798, 18.724], [3.215, 7.489, 14.516], [4.832, 9.253, 16.704], [3.236, 1.59, 20.395], [4.708, 0.343, 18.754], [10.308, 1.302, 18.105], [3.234, 2.844, 21.978], [10.788, 0.82, 16.203], [6.698, 5.814, 16.724], [4.954, 4.014, 17.304], [6.736, 4.31, 20.585], [6.735, 6.836, 20.391], [6.696, 0.809, 18.157], [8.343, 5.574, 18.79], [5.438, 3.844, 15.282], [0.874, 3.708, 14.807], [8.486, 0.177, 20.876], [1.484, 5.429, 20.873], [8.583, 0.497, 18.683], [0.634, 8.797, 17.603], [8.485, 1.551, 22.345], [1.486, 0.18, 20.876], [1.76, 6.082, 14.467], [8.487, 5.427, 20.874], [10.238, 6.835, 20.391], [6.734, 8.092, 21.973], [3.236, 9.564, 20.586], [10.49, 8.407, 13.507], [3.032, 7.974, 16.526], [1.399, 8.854, 14.626], [1.411, 9.77, 16.266], [6.813, 2.913, 17.468], [6.671, 9.324, 17.548], [2.876, 4.347, 14.497], [5.99, 5.948, 14.769], [9.901, 5.984, 16.758], [3.199, 3.28, 12.881]]}, "run_times": ["melt and quench of 2 cells with the learned potential PET-MAD, 64 runs (154 atoms): 1,962 to 5,348 s each on 4 vCPUs (AMD EPYC, Intel Xeon).", "r²SCAN relaxation, 128 runs (154 atoms): 89 to 797 s each on 16 vCPUs (AMD EPYC, Intel Xeon).", "HSE06 single point, 4 runs (154 atoms): 390 to 873 s each on 16 vCPUs (AMD EPYC, Intel Xeon)."]}